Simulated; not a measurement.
{"property": "core-level binding energies and their shifts (XPS)", "surface": "bare 4H-SiC(11-20)", "species": "SiH2Cl2 (dichlorosilane), after a reaction on the surface. It is split into ClH2Si (bonded to the surface's C and Si) and Cl (bonded to the surface's Si). Within the adsorbate 1 Si–Cl bond opened.", "structure_from": "r²SCAN+rVV10 in our DFT code relaxed it, after a search with a learned potential. That search was for the whole adsorbate and met this product on the way, so other products may lie lower, and the barrier to it wasn't calculated. In that functional it lies at -3.29 eV from the clean slab and the free adsorbate.", "series": ["Core levels of the products of the adsorption of the chlorosilanes on bare 4H-SiC(11-20), changing the number of Cl", "Core levels of the products of the adsorption of SiH2Cl2 on the bare nonpolar faces of hexagonal semiconductors, changing the compound"], "slab": "The slab was cut from the bulk crystal, with 7 atomic layers and a bare, relaxed back. The lowest 3 are held. The best arrangements from annealing with the learned potential PET-MAD-S were at most 0.01 eV lower in DFT. Here its cell has 57 Si, 56 C, 2 H and 2 Cl in all, on 1.07 nm², which makes 0.93 of the added species per nm².", "definition": "A binding energy is the energy that takes one electron out of that atom's core shell, with the other electrons relaxed and the nuclei held, as in the main line of an X-ray photoelectron spectrum (XPS). It counts from the clean face's vacuum level, with the substrate's own lines held where they are on the clean face, as spectra are aligned in practice. A measured spectrum counts from the sample's Fermi level, and so lies several eV lower, so it's the distances between the lines here, the substrate's included, that compare with one. A shift is this line less the other, so that a positive one is a higher binding energy. Its initial-state part is the change in the depth of the shell's Kohn–Sham level without a hole, and its final-state part is the rest, which is negative where the hole is better screened. Satellites, multiplets and vibrations are left out.", "method": "Plane-wave PAW DFT in VASP 6.6.1, in r²SCAN, HSE06 and PBEsol, all on that one structure, with a cutoff of 450 eV, real-space projectors, Gaussian smearing of 0.05 eV, a shifted 2×2 mesh, and the Coulomb kernel cut off across the vacuum. The PAW files are Si_GW, C, H and Cl_GW. Each energy is the difference of two self-consistent total energies, with and without the hole (ΔSCF). The hole is spherical and has no spin, and the rest of the core is frozen. The runs have no spin. The electron leaves the slab. Our own classical correction turns the thin slab, with a hole in every cell, into a thick solid with one hole. It treats the hole as a charge in a layered dielectric (after Komsa and Pasquarello, Phys. Rev. Lett. 110, 095505, 2013), whose permittivity is the slab's own answer to a field in r²SCAN. With a hole the bands' fillings are held, with few or no empty bands, so VASP's warnings of too few bands and of their order are expected. The energy is minimised until a step gains under 3 meV, or for at most 16 steps (twice, if those still gain over 30), in PBEsol from the ground state's orbitals, and then in each other functional from the last one's. That aims at the state which grows out of the ground state, though where the hole pulls an empty level down, electrons can drift into it. HSE06 took one point of that mesh, plus r²SCAN's change from there to the whole mesh. Charges are Bader's, from critic2, and count the hole's own. They're only a rough guide to a shift, since a hole makes its atom's basin swell, and the border between two atoms of one element moves easily. So a species' gain of Bader electrons overstates what the hole draws from the slab, most of all where its atom is bonded to the surface. A bond here is a distance within about 0.4 Å of the sum of two covalent radii. For H that is 0.3 Å, so a line's fragment may be named without an H that bridges to the surface.", "scale": "The calculation gives only differences, so each functional is made to match one measured line of each element, which no shift depends on: Si 2p3/2 at 107.1 eV in SiH4 gas (our estimate from the 107.3 eV that Ozaki et al., 2016 give for Si 2p, which we take for the doublet's centre); Cl 2p3/2 at 207.39 eV in HCl gas (as given by Beach, 1985); C 1s at 290.84 eV in CH4 gas (as given by Wang and Chong, 2025).", "known_errors": "Our lab check was on bare and ended faces of Si, Ge, diamond and SiC, small organic molecules on Si and Ge, and bare III–V faces. r²SCAN missed 31 measured shifts between two lines of one element in one sample by 0.12 eV on average, or 25% of their mean size (HSE06 by 0.12 eV and PBEsol by 0.14 eV), and by 0.6 at most, and had the right sign in 24 of the 25 of 0.2 eV or more. It missed 6 distances between lines of unlike elements by 0.17 eV on average, or 0.06% (HSE06 by 0.16 eV and PBEsol by 0.24 eV), and by 0.3 at most. In a change of those from one species or surface to another it missed by 0.23 eV, or 25% of the changes' mean size. That met our own marks. It had no case like this one, with such a species on this sort of substrate, so these values' errors may be larger. On the molecules by which we chose the PAW files, r²SCAN's shifts differed on average from those of all-electron PySCF, whose whole core relaxes, by 0.18 eV for Si (7%; 6 molecules; 0.11 eV in the final-state part alone), 0.09 eV for Cl (3%; 7 molecules; 0.03 eV in the final-state part alone) and 0.05 eV for C (1%; 10 molecules; 0.03 eV in the final-state part alone). In tests on a few insulators and semiconductors, a line moved by 0.03 eV on average and 0.16 at most with the holes twice as far apart, at the same coverage (21 holes, in PBEsol); by 0.03 eV on average and 0.10 at most with a thicker slab (9 holes, in PBEsol); by 0.01 eV on average and 0.08 at most with a finer k-mesh (15 holes, in PBEsol); by 0.03 eV on average and 0.13 at most with a cutoff of 600 eV and exact projectors (9 holes, in r²SCAN). Between our thin slabs of one compound, the distance of the substrate's own lines from each other varies by up to about 0.4 eV (0.7 in SrTiO₃). No shift of a surface species from a free molecule was checked against measurements, and such a one also has the error of the face's vacuum level. The lines are for this coverage, and include the field of the species in the other cells. In three PBEsol tests outside metals, a quarter of the coverage moved a line by 0.14 to 0.37 eV, or 14 to 27% of the species' change to the vacuum level. A line also depends on its structure: bonds 0.02 Å shorter moved one molecule's Hf 4f by 0.22 eV.", "substrate": {"about": "Its own lines are of a hole on one atom near the clean slab's middle, which is only 5 Å under its outermost atoms, moved by their initial-state shifts to the mean of that element's atoms there.", "binding_energy_eV": {"Si 2p3/2": {"r²SCAN": 105.53, "HSE06": 105.56, "PBEsol": 105.57}, "C 1s": {"r²SCAN": 287.81, "HSE06": 287.9, "PBEsol": 288.1}}, "standard_deviation_of_those_atoms'_levels_in_r²SCAN_eV": {"Si": 0.1, "C": 0.08}, "electronic_permittivity_in_the_slab's_middle_in_r²SCAN": 7.2, "change_of_the_vacuum_level_from_the_clean_face's_in_r²SCAN_eV": -0.42}, "lines": [{"line": "Si 2p3/2", "atom": "Si1", "which_is": "Si in ClH2Si, bonded to 2 H and Cl, and to C of the surface", "atoms_like_it_with_itself": 1, "bond_lengths_ang": {"H": [1.47, 1.51], "Cl": [2.15], "surface C": [1.83]}, "height_over_the_clean_face's_outermost_heavy_atom_ang": 1.5, "binding_energy_eV": {"r²SCAN": 107.22, "HSE06": 107.31, "PBEsol": 107.08}, "shifts": [{"from": "the substrate's own line", "eV": {"r²SCAN": 1.68, "HSE06": 1.75, "PBEsol": 1.51}, "initial-state_part_in_r²SCAN_eV": 1.38, "final-state_part_in_r²SCAN_eV": 0.3}, {"from": "free SiH2Cl2's Si bonded to 2 H and 2 Cl", "eV": {"r²SCAN": -1.63, "HSE06": -1.57, "PBEsol": -1.66}, "initial-state_part_in_r²SCAN_eV": 0.63, "final-state_part_in_r²SCAN_eV": -2.26}], "in_r²SCAN": {"bader_charge_without_and_with_the_hole_e": [2.67, 1.68], "species'_gain_of_bader_electrons_with_the_hole": 0.83, "correction_for_the_hole's_images_already_included_eV": 3.03}}, {"line": "Cl 2p3/2", "atom": "Cl2", "which_is": "Cl, bonded to Si of the surface", "atoms_like_it_with_itself": 1, "bond_lengths_ang": {"surface Si": [2.08]}, "height_over_the_clean_face's_outermost_heavy_atom_ang": 1.8, "binding_energy_eV": {"r²SCAN": 204.26, "HSE06": 204.22, "PBEsol": 204.28}, "shifts": [{"from": "free SiH2Cl2's Cl bonded to Si", "eV": {"r²SCAN": -2.19, "HSE06": -2.22, "PBEsol": -2.17}, "initial-state_part_in_r²SCAN_eV": -0.25, "final-state_part_in_r²SCAN_eV": -1.94}], "in_r²SCAN": {"bader_charge_without_and_with_the_hole_e": [-0.78, -0.02], "species'_gain_of_bader_electrons_with_the_hole": 0.22, "correction_for_the_hole's_images_already_included_eV": 3.11}}, {"line": "Cl 2p3/2", "atom": "Cl3", "which_is": "Cl in ClH2Si, bonded to Si, and to Si of the surface", "atoms_like_it_with_itself": 1, "bond_lengths_ang": {"Si": [2.15], "surface Si": [2.36]}, "height_over_the_clean_face's_outermost_heavy_atom_ang": 1.9, "binding_energy_eV": {"r²SCAN": 206.06, "HSE06": 206.03, "PBEsol": 205.98}, "shifts": [{"from": "free SiH2Cl2's Cl bonded to Si", "eV": {"r²SCAN": -0.39, "HSE06": -0.41, "PBEsol": -0.48}, "initial-state_part_in_r²SCAN_eV": 1.79, "final-state_part_in_r²SCAN_eV": -2.18}], "in_r²SCAN": {"bader_charge_without_and_with_the_hole_e": [-0.76, -0.06], "species'_gain_of_bader_electrons_with_the_hole": 0.28, "correction_for_the_hole's_images_already_included_eV": 3.08}}, {"line": "Si 2p3/2", "atom": "Si4", "which_is": "surface Si bonded to 3 C, and to Cl of the species", "atoms_like_it_with_itself": 2, "bond_lengths_ang": {"C": [1.76, 1.79, 1.88], "species Cl": [2.36]}, "height_over_the_clean_face's_outermost_heavy_atom_ang": -0.1, "binding_energy_eV": {"r²SCAN": 105.88, "HSE06": 105.97, "PBEsol": 105.87}, "shifts": [{"from": "the substrate's own line", "eV": {"r²SCAN": 0.35, "HSE06": 0.41, "PBEsol": 0.3}, "initial-state_part_in_r²SCAN_eV": 0.25, "final-state_part_in_r²SCAN_eV": 0.1}], "in_r²SCAN": {"bader_charge_without_and_with_the_hole_e": [2.72, 1.91], "range_of_the_like_atoms'_initial-state_shifts_from_this_one_eV": [0.0, 0.15], "correction_for_the_hole's_images_already_included_eV": 2.83}}, {"line": "C 1s", "atom": "C5", "which_is": "surface C bonded to 3 Si, and to Si of the species", "atoms_like_it_with_itself": 1, "bond_lengths_ang": {"Si": [1.85, 1.91, 1.95], "species Si": [1.83]}, "height_over_the_clean_face's_outermost_heavy_atom_ang": 0.0, "binding_energy_eV": {"r²SCAN": 288.83, "HSE06": 288.94, "PBEsol": 289.05}, "shifts": [{"from": "the substrate's own line", "eV": {"r²SCAN": 1.02, "HSE06": 1.04, "PBEsol": 0.94}, "initial-state_part_in_r²SCAN_eV": 0.91, "final-state_part_in_r²SCAN_eV": 0.11}], "in_r²SCAN": {"bader_charge_without_and_with_the_hole_e": [-2.72, -2.37], "correction_for_the_hole's_images_already_included_eV": 2.9}}], "agreement_of_the_functionals": {"shifts_whose_sign_they_agree_on": 6, "shifts_whose_sign_they_disagree_on": 0, "their_mean_span": "0.11 eV, or 9% of the shifts' mean size"}, "clean_face's_top_atoms'_binding_energies_in_r²SCAN_eV": ["C bonded to 3 Si, 0.0 Å deep: 287.25", "Si bonded to 3 C, 0.3 Å deep: 105.29", "Si bonded to 4 C, 1.5 Å deep: 105.42", "C bonded to 4 Si, 1.5 Å deep: 287.97"], "structure": {"about": "In Å, with z along the outward normal. The atoms with lines are numbered, and the rest of the species and the slab's nearest atoms follow.", "cell_ang": [[10.652, 0.0, 0.0], [0.0, 10.068, 0.0], [0.0, 0.0, 23.0]], "atoms": ["Si1 0.00 0.00 0.00", "Cl2 -1.89 2.78 0.28", "Cl3 -0.11 -2.11 0.35", "Si4 -1.09 -2.86 -1.66", "C5 -0.96 0.43 -1.50", "H 1.48 0.19 -0.20", "H -0.40 0.54 1.31", "C -0.96 -4.62 -1.55", "C -2.70 -2.07 -1.64", "Si -2.62 -0.35 -1.77", "C -0.08 -2.12 -3.06", "Si -0.94 2.34 -1.52", "Si -0.07 -0.25 -3.10", "Si 2.75 -0.33 -1.78", "Si -1.85 -5.27 -3.02", "C 1.67 0.41 -3.08", "C 2.61 -2.07 -1.63", "Si -3.64 -2.75 -3.06", "Si -0.99 -2.77 -4.62", "Si 0.63 -5.38 -1.77", "C 0.76 -7.12 -1.60", "C -1.87 2.90 -3.05", "Si 1.68 -2.75 -3.06", "C -0.99 0.39 -4.61", "C -3.65 0.42 -3.07", "C 4.33 0.43 -1.52", "C -4.59 -7.09 -1.64", "C -3.62 -4.62 -3.08", "C -0.99 -4.65 -4.62", "C -2.77 -2.14 -4.63", "Si 1.66 -7.77 -3.05"]}, "run_times": ["the ground state of a slab in VASP, in PBEsol and then r²SCAN, with its answer to a field (117 atoms): 997 s on 16 vCPUs (Intel Xeon).", "the ground state of a slab in VASP, in PBEsol and then r²SCAN and then HSE06 (117 atoms): 953 s on 16 vCPUs (Intel Xeon).", "a core hole of a slab in VASP, in PBEsol and then r²SCAN, 5 runs (117 atoms): 252 to 424 s each on 16 vCPUs (AMD EPYC, Intel Xeon).", "a core hole of a slab in VASP, in PBEsol and then r²SCAN and then HSE06, 5 runs (117 atoms): 498 to 761 s each on 16 vCPUs (AMD EPYC, Intel Xeon)."]}